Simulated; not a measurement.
{"formula": "RbIO2F2", "space_group": "Pca2_1", "property": "phonon spectrum", "method": {"name": "harmonic phonons by finite displacements in r²SCAN", "program": "The DFT code for the forces and phonopy 4.13 for the interpolation, with our own scripts for the force constants and sums", "known_error": "In our tests of r²SCAN on insulators without moments, the highest optical frequency at Γ, without any longitudinal shift, was typically 1.3% from the measured one (91 crystals) and the entropy at 298 K 1.2% (62), with nine in ten within about 6 and 4%, but one soft polar mode was 30% too low."}, "notes": ["The force constants are from frozen waves at 8 distinct wavevectors, on a superlattice that is at least 12 Å across.", "The LO–TO splitting is from Born charges and ε∞ found by perturbation theory with r²SCAN.", "The optical frequencies at Γ are without the shift of the longitudinal modes.", "The sums over the modes are given whether or not the crystal survives to each temperature, and leave out anharmonicity and thermal expansion.", "An instability between the calculated wavevectors could be missed, as could a weak one to a uniform strain.", "The Debye temperature is that of a Debye spectrum with the same mean frequency, and can lie far from the usual one, which rests on the sound waves.", "The dispersion's lines are in the reciprocal axes of the conventional cell, and run from Γ up to the wave that doubles the primitive cell. A point with * is interpolated, which is least sure for the lowest branches, and can make a real mode imaginary. At ζ = 0 the longitudinal modes have their shift for that direction.", "Wavevectors q are in the reciprocal axes of the conventional cell.", "The values leave out spin–orbit coupling.", "The remaining notes are on the crystal's structure and ground state.", "The gap of a halide in r²SCAN is typically 25 to 35% too narrow, by our tests.", "With spin–orbit coupling a gap in r²SCAN is usually too narrow, so it needn't be nearer the real one than the gap without."], "structure": {"cell": {"a": 8.529, "b": 6.189, "c": 8.615}, "sites": [["Rb", "4a", 0.2096, 0.0343, 0], ["I", "4a", 0.0046, 0.4452, 0.2792], ["O", "4a", 0.034, 0.6335, 0.9747], ["O", "4a", 0.2028, 0.3569, 0.2571], ["F", "4a", 0.0692, 0.852, 0.7052], ["F", "4a", 0.0725, 0.7412, 0.3491]], "relaxed_in": "r²SCAN", "starting_structure": "a calculated one from the Materials Project"}, "values": {"has_imaginary_modes": false, "highest_frequency_cm-1": 858, "optical_frequencies_at_gamma_cm-1": [28, 41, 46, 46, 50, 54, 60, 62, 62, 69, 72, 74, 75, 77, 82, 84, 84, 86, 91, 92, 98, 99, 101, 104, 106, 113, 115, 116, 120, 123, 123, 132, 146, 182, 183, 186, 186, 191, 205, 209, 222, 302, 304, 305, 307, 332, 337, 339, 340, 343, 345, 350, 351, 392, 402, 416, 416, 446, 446, 450, 456, 789, 796, 805, 812, 833, 842, 847, 853], "highest_longitudinal_frequency_at_gamma_cm-1": 858, "frequencies_at_zone_boundary_cm-1": {"q = (1/2, 0, 0)": [25, 25, 30, 30, 44, 44, 51, 51, 58, 58, 63, 63, 68, 68, 75, 75, 76, 76, 89, 89, 90, 90, 93, 93, 101, 101, 105, 105, 112, 112, 115, 115, 124, 124, 139, 139, 182, 182, 191, 191, 198, 198, 221, 221, 302, 302, 305, 305, 338, 338, 340, 340, 344, 344, 350, 350, 398, 398, 422, 422, 449, 449, 451, 451, 803, 803, 819, 819, 841, 841, 853, 853], "q = (0, 0, 1/2)": [25, 25, 29, 29, 47, 47, 48, 48, 53, 53, 64, 64, 71, 71, 77, 77, 80, 80, 85, 85, 92, 92, 94, 94, 102, 102, 102, 102, 114, 114, 121, 121, 122, 122, 132, 132, 185, 185, 189, 189, 203, 203, 214, 214, 303, 303, 305, 305, 338, 338, 339, 339, 346, 346, 351, 351, 410, 410, 413, 413, 447, 447, 451, 451, 797, 797, 821, 821, 845, 845, 849, 849], "q = (0, 1/2, 0)": [29, 30, 33, 37, 42, 47, 47, 48, 50, 52, 58, 59, 61, 64, 64, 72, 72, 74, 82, 84, 91, 93, 93, 96, 96, 97, 99, 102, 106, 111, 111, 114, 116, 125, 131, 145, 183, 190, 194, 197, 201, 207, 210, 218, 299, 304, 308, 310, 333, 336, 337, 337, 344, 345, 352, 352, 415, 421, 422, 423, 453, 456, 464, 526, 793, 796, 807, 812, 828, 840, 848, 849], "q = (0, 1/2, 1/2)": [29, 29, 37, 37, 44, 44, 46, 46, 55, 55, 55, 55, 68, 68, 76, 76, 78, 78, 82, 82, 92, 92, 93, 93, 98, 98, 100, 100, 103, 103, 106, 106, 122, 122, 133, 133, 193, 193, 199, 199, 202, 202, 211, 211, 303, 303, 307, 307, 336, 336, 337, 337, 344, 344, 351, 351, 418, 418, 426, 426, 450, 450, 489, 489, 797, 797, 819, 819, 836, 836, 844, 844], "q = (1/2, 1/2, 0)": [31, 31, 35, 35, 44, 44, 49, 49, 56, 56, 58, 58, 65, 65, 69, 69, 74, 74, 79, 79, 88, 88, 96, 96, 98, 98, 103, 103, 104, 104, 112, 112, 118, 118, 137, 137, 188, 188, 200, 200, 204, 204, 213, 213, 301, 301, 309, 309, 335, 335, 337, 337, 344, 344, 352, 352, 418, 418, 424, 424, 452, 452, 488, 488, 804, 804, 816, 816, 829, 829, 849, 849], "q = (1/2, 1/2, 1/2)": [32, 32, 32, 32, 46, 46, 46, 46, 60, 60, 60, 60, 68, 68, 68, 68, 79, 79, 79, 79, 92, 92, 92, 92, 101, 101, 101, 101, 103, 103, 103, 103, 124, 124, 124, 124, 200, 200, 200, 200, 204, 204, 204, 204, 305, 305, 305, 305, 336, 336, 336, 336, 347, 347, 347, 347, 422, 422, 422, 422, 467, 467, 467, 467, 812, 812, 812, 812, 840, 840, 840, 840], "q = (1/2, 0, 1/2)": [38, 38, 38, 38, 44, 44, 44, 44, 63, 63, 63, 63, 72, 72, 72, 72, 83, 83, 83, 83, 95, 95, 95, 95, 98, 98, 98, 98, 114, 114, 114, 114, 126, 126, 126, 126, 189, 189, 189, 189, 210, 210, 210, 210, 303, 303, 303, 303, 340, 340, 340, 340, 348, 348, 348, 348, 411, 411, 411, 411, 448, 448, 448, 448, 814, 814, 814, 814, 846, 846, 846, 846]}, "dispersion_cm-1": {"(ζ, 0, 0)": {"ζ = 0": [0, 0, 0, 28, 41, 46, 46, 50, 54, 60, 61, 62, 69, 73, 75, 77, 80, 84, 84, 86, 89, 91, 92, 98, 99, 101, 105, 106, 113, 115, 116, 121, 123, 123, 132, 146, 182, 183, 186, 191, 193, 205, 220, 222, 302, 304, 305, 307, 332, 339, 340, 340, 343, 349, 350, 351, 392, 402, 416, 429, 446, 450, 450, 457, 789, 805, 812, 833, 836, 842, 847, 858], "ζ = 1/4*": [13, 16, 29, 30, 39, 45, 47, 51, 51, 60, 61, 65, 70, 71, 76, 77, 77, 79, 86, 87, 90, 91, 92, 96, 100, 102, 103, 105, 112, 114, 115, 119, 123, 124, 134, 144, 182, 182, 190, 191, 193, 203, 220, 222, 302, 303, 305, 306, 335, 338, 339, 341, 343, 348, 349, 351, 394, 401, 418, 427, 447, 450, 450, 455, 795, 805, 813, 828, 837, 843, 849, 857], "ζ = 1/2": [25, 25, 30, 30, 44, 44, 51, 51, 58, 58, 63, 63, 68, 68, 75, 75, 76, 76, 89, 89, 90, 90, 93, 93, 101, 101, 105, 105, 112, 112, 115, 115, 124, 124, 139, 139, 182, 182, 191, 191, 198, 198, 221, 221, 302, 302, 305, 305, 338, 338, 340, 340, 344, 344, 350, 350, 398, 398, 422, 422, 449, 449, 451, 451, 803, 803, 819, 819, 841, 841, 853, 853]}, "(0, ζ, 0)": {"ζ = 0": [0, 0, 0, 28, 41, 46, 46, 50, 54, 60, 61, 62, 69, 73, 74, 75, 77, 82, 84, 86, 86, 91, 92, 98, 99, 104, 106, 112, 113, 115, 120, 123, 123, 125, 137, 146, 182, 183, 186, 186, 193, 205, 209, 222, 302, 304, 305, 307, 332, 337, 339, 341, 343, 345, 350, 356, 392, 402, 416, 428, 446, 446, 457, 533, 789, 796, 805, 812, 833, 842, 849, 853], "ζ = 1/4*": [20, 21, 29, 38, 40, 42, 46, 48, 53, 57, 61, 61, 63, 65, 68, 74, 78, 78, 79, 87, 91, 92, 94, 96, 96, 102, 105, 106, 110, 110, 114, 116, 120, 123, 134, 145, 184, 187, 189, 193, 198, 206, 208, 220, 299, 304, 308, 308, 332, 336, 338, 339, 344, 344, 351, 354, 402, 411, 420, 428, 449, 451, 460, 530, 791, 796, 806, 812, 831, 841, 849, 851], "ζ = 1/2": [29, 30, 33, 37, 42, 47, 47, 48, 50, 52, 58, 59, 61, 64, 64, 72, 72, 74, 82, 84, 91, 93, 93, 96, 96, 97, 99, 102, 106, 111, 111, 114, 116, 125, 131, 145, 183, 190, 194, 197, 201, 207, 210, 218, 299, 304, 308, 310, 333, 336, 337, 337, 344, 345, 352, 352, 415, 421, 422, 423, 453, 456, 464, 526, 793, 796, 807, 812, 828, 840, 848, 849]}, "(0, 0, ζ)": {"ζ = 0": [0, 0, 0, 28, 42, 46, 46, 50, 54, 60, 61, 62, 69, 73, 74, 75, 78, 82, 84, 84, 91, 92, 92, 98, 99, 101, 104, 106, 115, 116, 119, 120, 123, 125, 132, 146, 183, 184, 186, 191, 196, 205, 209, 222, 302, 304, 305, 307, 337, 338, 339, 340, 345, 348, 350, 351, 402, 408, 416, 416, 446, 446, 450, 457, 796, 798, 805, 833, 842, 845, 847, 853], "ζ = 1/4*": [13, 16, 29, 31, 37, 47, 47, 47, 51, 62, 62, 64, 71, 72, 77, 77, 77, 81, 84, 85, 88, 91, 94, 97, 101, 101, 102, 104, 115, 115, 121, 121, 122, 124, 128, 142, 185, 185, 186, 191, 199, 207, 208, 220, 302, 304, 304, 306, 337, 338, 339, 340, 345, 347, 350, 351, 404, 410, 415, 415, 446, 447, 449, 455, 796, 798, 811, 830, 843, 846, 847, 852], "ζ = 1/2": [25, 25, 29, 29, 47, 47, 48, 48, 53, 53, 64, 64, 71, 71, 77, 77, 80, 80, 85, 85, 92, 92, 94, 94, 102, 102, 102, 102, 114, 114, 121, 121, 122, 122, 132, 132, 185, 185, 189, 189, 203, 203, 214, 214, 303, 303, 305, 305, 338, 338, 339, 339, 346, 346, 351, 351, 410, 410, 413, 413, 447, 447, 451, 451, 797, 797, 821, 821, 845, 845, 849, 849]}}, "density_of_states": {"bin_width_cm-1": 50, "percent_of_modes": [11, 26, 14, 6, 5, 0, 15, 2, 7, 4, 0, 0, 0, 0, 0, 1, 9, 1]}, "mean_frequency_cm-1": 257, "mean_frequency_by_element_cm-1": {"Rb": 77, "I": 194, "O": 404, "F": 233}, "debye_temperature_of_the_mean_frequency_K": 494, "widest_gap_cm-1": 256, "branch_groups": [{"branches": 36, "range_cm-1": [0, 146], "kinetic_energy_percent": {"Rb": 33, "F": 26, "I": 22, "O": 19}}, {"branches": 8, "range_cm-1": [182, 222], "kinetic_energy_percent": {"F": 70, "I": 17, "O": 12}}, {"branches": 4, "range_cm-1": [299, 310], "kinetic_energy_percent": {"O": 74, "F": 25}}, {"branches": 8, "range_cm-1": [332, 356], "kinetic_energy_percent": {"O": 74, "F": 17}}, {"branches": 4, "range_cm-1": [392, 429], "kinetic_energy_percent": {"F": 81, "I": 16}}, {"branches": 4, "range_cm-1": [446, 533], "kinetic_energy_percent": {"F": 84, "I": 13}}, {"branches": 8, "range_cm-1": [789, 858], "kinetic_energy_percent": {"O": 88, "I": 11}}], "zero_point_energy_meV_per_atom": 47.9, "vibrational_free_energy_meV_per_atom": {"50 K": 47, "100 K": 42, "200 K": 21, "298 K": -8, "600 K": -137, "1000 K": -365}, "vibrational_entropy_J_per_K_mol_atoms": {"50 K": 5.9, "100 K": 13.5, "200 K": 24.7, "298 K": 32.7, "600 K": 48.4, "1000 K": 60.7}, "isochoric_heat_capacity_J_per_K_mol_atoms": {"50 K": 8.5, "100 K": 13.6, "200 K": 18.6, "298 K": 21.0, "600 K": 23.6, "1000 K": 24.4}, "isochoric_specific_heat_at_298_K_J_per_g_K": 0.447, "mean_on_site_force_constant_N_per_m": {"Rb": 34, "I": 644, "O": 234, "F": 85}, "rms_displacement_along_one_axis_at_298_K_Å": {"Rb": 0.166, "I": 0.136, "O": 0.189, "F": 0.202}, "rms_displacement_along_one_axis_at_0_K_Å": {"Rb": 0.056, "I": 0.042, "O": 0.077, "F": 0.082}, "rms_displacement_by_axis_at_298_K_Å": {"Rb": {"a": 0.165, "b": 0.166, "c": 0.167}, "I": {"a": 0.129, "b": 0.139, "c": 0.141}, "O": {"a": 0.185, "b": 0.203, "c": 0.179}, "F": {"a": 0.203, "b": 0.168, "c": 0.232}}}, "ground_state": {"method": "r²SCAN", "program": "dft", "energy_above_hull_meV_per_atom": 0, "magnetic_order": "none"}, "notes_on_the_results": {"notes": ["The zone's boundary is listed only where a wave doubles the cell. The softest mode there has 43% of its kinetic energy on I, 31% on Rb, 14% on F and 13% on O, and moves the atoms mostly along c."]}, "run_times": {"this_property": ["r²SCAN single point (24 atoms, 32 k-points): 20 s on 4 vCPUs (AMD EPYC).", "r²SCAN single point, 165 runs: from 6 s (24 atoms, 32 k-points) to 56 s (48 atoms, 16 k-points) on 16 vCPUs, summing to 38 min.", "r²SCAN DFPT permittivity and Born charges with their ground state (24 atoms, 24 k-points, further k-points of its own for the field's response): 18 s on 16 vCPUs (AMD EPYC).", "phonopy, phonon spectrum and thermal properties from given force constants (24 atoms): 5 s on 4 vCPUs (AMD EPYC).", "phonopy, phonon density of states from given force constants (24 atoms): 2 s on 4 vCPUs (AMD EPYC).", "phonopy, phonon dispersion from given force constants (24 atoms): 2 s on 4 vCPUs (AMD EPYC).", "Together these used 10 vCPU-hours."]}}